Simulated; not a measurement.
{"formula": "MgMnV4O12", "space_group": "C2", "property": "Bader charges", "method": {"name": "r²SCAN+U (U = 1.7 eV on Mn and 1 eV on V), with Bader's analysis of the density", "program": "our DFT code", "known_error": "In our tests on over 100 crystals, our DFT code's and VASP's mean charges of an element differed by 0.01 e in the median, and by about 0.3 e at most, in perchlorates, where our DFT code's match a calculation with all the electrons."}, "notes": ["Sites are numbered by element in the order of the structure's list, and are given only where an element's atoms differ by 0.05 e or more.", "A Bader charge is not an oxidation state: in a salt it's usually smaller, and in an alloy it also counts how the atoms share the space.", "Our own script averages the atoms' charges, and gives any maximum of the density on a bond between two like atoms of a non-metal or metalloid to those atoms.", "The remaining notes are on the crystal's structure and ground state.", "In our tests on oxides of divalent Mn or Ni, the gap in r²SCAN with a U was mostly too narrow, by up to 1.8 eV.", "r²SCAN+U can choose the wrong magnetic order, or give one to a crystal that really has none."], "caution": "The crystal's structure or ground state is in some doubt; see the notes after the results.", "structure": {"cell": {"a": 10.07, "b": 9.054, "c": 5.814, "beta": 110.85}, "sites": [["Mg", "2a", 0, 0, 0], ["Mn", "2b", 0, 0.8253, 0.5], ["V", "4c", 0.2017, 0.3229, 0.9932], ["V", "4c", 0.2032, 0.5014, 0.4971], ["O", "4c", 0.1182, 0.9897, 0.383], ["O", "4c", 0.1196, 0.835, 0.8957], ["O", "4c", 0.1366, 0.407, 0.6996], ["O", "4c", 0.1413, 0.4191, 0.202], ["O", "4c", 0.1466, 0.1511, 0.9734], ["O", "4c", 0.1503, 0.6743, 0.4736]], "relaxed_in": "r²SCAN+U (U = 1.7 eV on Mn and 1 eV on V)", "starting_structure": "a calculated one from the Materials Project"}, "values": {"mean_charges_e": {"Mg": 1.78, "Mn": 1.67, "V": 2.32, "O": -1.06}, "charges_of_unlike_sites_e": {"O1": -1.11, "O2": -1.11, "O3": -1.05, "O4": -1.05, "O5": -1.03, "O6": -1.0}, "mean_basin_volumes_Å3": {"Mg": 4.8, "Mn": 9.6, "V": 7.4, "O": 16.5}}, "ground_state": {"method": "r²SCAN+U", "program": "our DFT code", "energy_above_hull_meV_per_atom": 0, "magnetic_order": "ferromagnetic", "kind_of_order_is_decided_in_this_method": false}, "notes_on_the_results": {"notes": ["The basins leave out 2% of the cell, where the density is under 0.001 electrons per bohr³.", "The remaining notes are on the crystal's structure and ground state.", "The crystal's relaxation began in space group P1 with 18 atoms in the primitive cell, and ended within 0.03 Å of the higher symmetry of space group C2.", "The magnetic order is undecided, since the lowest states are too close to rank with confidence.", "The gap depends on the order: in r²SCAN+U and on the same k-points, another state, with opposed spins and no net moment, has a gap that is 0.06 eV wider."]}, "run_times": {"this_property": ["Our DFT code, r²SCAN+U single point with Bader charges (18 atoms, 216 k-points, spin-polarised): 87 s on 16 vCPUs (AMD EPYC)."]}}